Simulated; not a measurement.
{"formula": "Zr6SiTe2", "space_group": "P-62m", "property": "optical response and colour of a metal", "method": {"name": "r²SCAN", "program": "dft", "known_error": "In our tests on 21 metals, its reflectance near 633 nm missed the measured one by 4 percentage points in the median, but by 19 to 28 in copper, TiN and AuAl₂, and in an earlier test by 38 in VN."}, "notes": ["The spectrum is that of independent particles, without local fields or spin–orbit coupling. The free electrons' damping isn't calculated, but taken as 0.1 eV. The transitions between bands are smeared by 0.1 eV, and their lifetimes, which would smooth peaks and dips, are left out.", "A reflectance is a flat surface's at normal incidence, and the colour is that of its mirror reflection in daylight. They and ε are means over polarisations. The film is free-standing and has that mean ε, and the sunlight is AM1.5G. The sphere is far smaller than the wavelength, and a value for a range is a mean over photon energy. The dip is the lowest clear local minimum from 390 to 750 nm, and its place is only rough.", "These are the figures of the magnetic order that is given, and can change much with that order. The plasma energy and colour can be far off if the moments are false.", "The lowest plasmon is taken as the first energy at which ε₁ rises through zero with an ε₂ under 2, or under 5 if that zero is sharp. The strongest peak of energy loss can lie far higher. Over 8 eV ε₁ often grazes zero, so the plasmon can be many eV wide, and another zero could have counted. Its energy hasn't been tested against measurement."], "caution": "The crystal's structure or ground state is in some doubt; see the notes after the results.", "values": {"unscreened_plasma_energy_of_free_electrons_eV": 2.09, "polarisation_of_plasmon_and_onset": "none, as they are those of the mean ε", "lowest_plasmon_eV": 17.63, "interband_onset_eV": null, "reflectance_percent": {"450 nm": 42, "550 nm": 61, "633 nm": 64, "650 nm": 63}, "permittivity_at_633_nm": {"ε1": -5.2, "ε2": 32}, "dip_in_reflectance": {"wavelength_nm": 430, "reflectance_percent": 40}, "interband_ε2": {"0.5 eV": 65, "0.75 eV": 40, "1 eV": 25, "1.25 eV": 31, "1.5 eV": 35, "2 eV": 30, "3 eV": 13, "5 eV": 9.5}, "plasmonic_quality_−ε1/ε2_at_633_nm": 0.16, "colour_CIELAB": {"L*": 82, "a*": -1, "b*": 17, "C*": 17}, "sunlight_absorbed_by_an_opaque_piece_percent": 43, "daylight_through_a_10_nm_film_percent": 23, "width_of_hyperbolic_range_eV": 0.0, "absorption_of_a_small_sphere_in_water_um2_per_um3": {"400 to 700 nm": 16, "700 to 1350 nm": 3.7}, "mean_interband_ε2_from_800_to_2500_nm": 36}, "structure": {"cell": {"a": 7.583, "c": 3.896}, "sites": [["Zr", "3f", 0.4, 0, 0], ["Zr", "3g", 0.7572, 0, 0.5], ["Si", "1a", 0, 0, 0], ["Te", "2d", "1/3", "2/3", 0.5]], "relaxed_in": "r²SCAN", "starting_structure": "a guess, made by putting other elements into another crystal's structure, and relaxing or resizing it with learned potentials"}, "ground_state": {"method": "r²SCAN", "program": "dft", "energy_above_hull_meV_per_atom": 39, "magnetic_order": "ferromagnetic"}, "notes_on_the_results": {"notes": ["The mean ε₁ first rises through zero at 0.19 eV, but with an ε₂ of 150 that is too damped to count as a plasmon. The lowest zero that is sharp, or has little loss, is the plasmon at 17.63 eV.", "Up to 8 eV, the mean ε₂ of the transitions between bands has local peaks of 37 at 1.4 eV, 15 at 3.2 eV, 10 at 5.1 eV and 9.0 at 6.7 eV. It is already over 1 at 0.3 eV, the lowest energy that is looked at, so no onset is given. A clear window, in which it stays under 1 just above the plasmon, is looked for only where the plasmon lies under 5 eV.", "Between 0.5 and 5 eV, a small sphere of it in water absorbs with its most prominent peak at 4.40 eV, where its cross-section for each volume is 55 μm² per μm³ and ε is −1.1 + 6.5i for the polarisation that absorbs most. The sphere's plasmon needs ε₁ near −3.5 and a small ε₂.", "From 0.41 eV to 0.84 eV, ε₁ is negative for one polarisation and positive for another, and that is the widest of several such stretches. But to count as hyperbolic it has to be larger in size than ε₂ in both, and no such range is 0.05 eV wide. Within that stretch it comes nearest at 0.61 eV, where ε is 4.9 + 51i across c and −4.6 + 51i along c.", "The remaining notes are on the crystal's structure and ground state.", "DFT often gives a metal weak moments that the real one lacks, so this one's may not be real."]}, "run_times": {"this_property": ["r²SCAN single point with independent-particle optics (9 atoms, 637 k-points, 142 bands, k·p interpolation between the k-points, spin-polarised): 4.2 min on 4 vCPUs (AMD EPYC)."]}}